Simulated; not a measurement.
{"formula": "AuSn2SeS3", "space_group": "R-3m", "property": "relaxed structure and formation energy", "method": {"name": "r²SCAN+rVV10", "program": "dft", "known_error": "On compounds with a large volume per atom in our tests, it missed measured formation enthalpies by 0.06 eV per atom and volumes by 1.7% on average. Its competing phases and elements may have used any of our builds. Put on one zero, their energies agreed within 0.13 meV per atom in nine of ten, but about one magnetic run in fifty ended in another state."}, "notes": ["A learned potential took the relaxation's first steps, and DFT finished it. No distortion of lower symmetry was looked for, except any that an order of spins or orbitals brings, so the crystal may be unstable against one.", "The values with spin–orbit coupling rest on a further run, with no atom moved. All the others leave it out.", "The hull is built from a list of measured and predicted phases of these elements, in the same method. Most of those were relaxed by a learned potential and then loosely by DFT, which in a few left the potential's cell as it was.", "In our tests the cohesive energies of 22 transition metals missed by 0.4 eV per atom on average, and a compound carries its elements' errors in proportion.", "A label such as Sn1 counts that element's sites, in the structure's order.", "The formation energy is relative to fcc Au, grey Sn, trigonal Se and orthorhombic S₈.", "Our list of phases has no other structure of this formula, so none was compared."], "caution": "Some of these results are doubtful; see the notes after them.", "structure": {"cell": {"a": 7.669, "c": 20.744}, "sites": [["Au", "6c", 0, 0, 0.4275], ["Sn", "3a", 0, 0, 0], ["Sn", "9d", 0.5, 0, 0.5], ["Se", "6c", 0, 0, 0.2448], ["S", "18h", 0.1551, 0.8449, 0.0966]], "relaxed_in": "r²SCAN+rVV10", "before_relaxation": {"source": "a calculated one from the Alexandria database", "space_group": "R-3m", "cell": {"a": 7.751, "c": 21.348}, "sites": [["Au", "6c", 0, 0, 0.4281], ["Sn", "3a", 0, 0, 0], ["Sn", "9d", 0.5, 0, 0.5], ["Se", "6c", 0, 0, 0.2426], ["S", "18h", 0.1545, 0.8455, 0.097]]}}, "values": {"formation_energy_eV_per_atom": -0.332, "energy_above_hull_meV_per_atom": 98, "cohesive_energy_eV_per_atom": 3.57, "band_gap_eV": 0.07, "gap_is_direct": false, "least_direct_gap_eV": 0.77, "density_g_per_cm3": 5.75, "volume_Å3_per_atom": 25.16, "magnetic_order": "none", "formation_energy_with_spin_orbit_eV_per_atom": -0.325, "band_gap_with_spin_orbit_eV": 0.07, "least_direct_gap_with_spin_orbit_eV": 0.68, "dimensions_of_bonding": 3, "is_polar": false, "nearest_neighbours_Å": {"Au–S": 2.37, "Sn–S": 2.59, "Sn–Se": 2.74}, "neighbours": {"Au": "3 S at 2.37 Å and 1 Au at 3.01 Å [AuS₃ trigonal plane]", "Sn1": "6 S at 2.87 Å [SnS₆ octahedron, angles 77 to 103°]", "Sn2": "4 S at 2.59 Å and 2 Se at 2.74 Å [SnS₄Se₂ octahedron]", "Se": "3 Sn at 2.74 Å", "S": "1 Au at 2.37 Å and 3 Sn (2 at 2.59 and 1 at 2.87 Å)"}, "shortest_distances_of_other_pairs_Å": {"Sn–Sn": 3.83}, "lowest_mixture_of_other_formulas": [{"formula": "SnS2", "space_group": "P-3m1", "share_of_atoms": 0.643, "formation_energy_eV_per_atom": -0.521, "structure_is_from": "the Materials Project"}, {"formula": "SnSe2", "space_group": "P-3m1", "share_of_atoms": 0.214, "formation_energy_eV_per_atom": -0.443, "structure_is_from": "the Materials Project"}, {"formula": "Au", "share_of_atoms": 0.143}], "energy_above_that_mixture_meV_per_atom": 98}, "notes_on_the_results": {"notes": ["With a gap as narrow as this crystal's, r²SCAN+rVV10 can put the wrong valley lowest, as it does in Ge.", "Through its 3 S, Au shares corners with 9 Sn. Through its 6 S, Sn1 shares edges with 6 Sn, and corners with 6 Au. Through its 2 Se and 4 S, Sn2 shares edges with 6 Sn, and corners with 4 Au.", "No lower state came from starting with parallel spins.", "The band gap is indirect, from a point near k = (0.26, 0.47, 0.44) to Γ. The least direct gap lies at Γ. Here k is in the reciprocal axes of the conventional cell.", "In r²SCAN+rVV10, a gap as narrow as this crystal's is often half the real one, or less."]}, "run_times": {"relaxation_and_ground_state": ["The learned potential PET-MAD, first guess at the structure, which DFT may not use (14 atoms): 11 s on 4 vCPUs (Intel Xeon).", "r²SCAN+rVV10 single point, 4 runs (14 atoms): from 15 s (108 k-points) to 20 s (128 k-points) on 4 vCPUs (AMD EPYC), summing to 71 s.", "r²SCAN+rVV10 single point, 3 runs (14 atoms): from 10 s to 11 s (both of those: 100 k-points, spin-polarised, light settings) on 16 vCPUs (AMD EPYC), summing to 32 s.", "r²SCAN+rVV10 relaxation (14 atoms, 5×5×5 k-mesh, 7 steps): 12 s on 16 vCPUs (AMD EPYC).", "r²SCAN+rVV10 single point with band energies, 3 runs (14 atoms, 5×5×5 k-mesh): from 7 s (bands at 15 k-points) to 15 s (bands at 91 k-points) on 16 vCPUs (AMD EPYC), summing to 32 s.", "r²SCAN+rVV10+SOC single point with band energies (14 atoms, 108 k-points, bands at 11 k-points): 21 s on 16 vCPUs (AMD EPYC).", "Together these used 31 vCPU-minutes."]}}